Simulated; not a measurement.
{"formula": "Sr2Al2O5", "space_group": "Ima2", "property": "band gap", "method": {"name": "HSE06, without phonons or spin–orbit coupling, but for the values that name the coupling", "program": "dft"}, "structure": {"cell": {"a": 14.867, "b": 5.547, "c": 5.423}, "sites": [["Sr", "8c", 0.1116, 0.0122, 0], ["Al", "4a", 0, 0, 0.4963], ["Al", "4b", 0.25, 0.572, 0.0237], ["O", "4b", 0.25, 0.6739, 0.33], ["O", "8c", 0.0072, 0.7478, 0.2474], ["O", "8c", 0.1414, 0.0489, 0.4858]], "relaxed_in": "r²SCAN", "starting_structure": "a calculated one from the Alexandria database"}, "values": {"band_gap_eV": 4.57, "gap_type": "direct", "valence_top_at": "Γ", "conduction_bottom_at": "Γ", "least_direct_gap_eV": 4.57, "band_gap_with_spin_orbit_eV": 4.57}, "ground_state": {"method": "r²SCAN", "program": "dft", "energy_above_hull_meV_per_atom": 52, "band_gap_eV": 3.57, "magnetic_order": "none"}, "notes_on_the_results": {"notes": ["Spin–orbit coupling doesn't change the gap in r²SCAN on this structure, and so is taken not to change HSE06's."], "on_the_method": {"known_error": "In our tests on crystals other than halides to which it gave 4 to 6 eV, HSE06 missed 14 measured band gaps by 0.4 eV on average, nearly always too narrow, and 28 edges of absorption by as much, either way."}}, "run_times": {"this_property": ["HSE06 single point (18 atoms, 32 k-points): 20 s on 16 vCPUs (Intel Xeon).", "r²SCAN+SOC single point with band energies (18 atoms, 36 k-points, with a search for the band edges over many further k-points): 41 s on 16 vCPUs (AMD EPYC).", "Together these used 16 vCPU-minutes.", "Of these, the runs added for a study of the band edges with spin–orbit coupling (methods run: r²SCAN+SOC) used 11 vCPU-minutes.", "A calculation may also rest on runs that weren't added for it."]}}